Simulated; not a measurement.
{"formula": "Li2AgSnF8", "space_group": "Cmmm", "property": "effective masses", "method": {"name": "r²SCAN without spin–orbit coupling or phonons, as the bare bands' conductivity masses, averaged over each edge's carriers at 300 K", "program": "The DFT code and BoltzTraP2 26.3.1"}, "notes": ["A carrier's mass is the harmonic mean over directions.", "The distance to the next band is the least at one k-point, among the states within 0.1 eV of the edge.", "The masses are averaged over magnetic domains.", "Spin–orbit coupling on its heavy atoms can change the masses markedly.", "The moments are held in their order, which a real crystal may have lost at 300 K. Another order, even of nearly the same energy, can halve or double a heavy mass.", "Values are capped at 50 mₑ. A heavier mass is only rough, and the interpolation's noise can make it far too light.", "The remaining notes are on the crystal's structure and ground state.", "r²SCAN can choose the wrong magnetic order, or give one to a crystal that really has none."], "caution": "Some of these results are doubtful; see the notes after them.", "structure": {"cell": {"a": 6.579, "b": 6.592, "c": 6.763}, "sites": [["Li", "4k", 0, 0, 0.233], ["Ag", "2b", 0.5, 0, 0], ["Sn", "2c", 0.5, 0, 0.5], ["F", "4g", 0.1915, 0, 0], ["F", "4h", 0.2036, 0, 0.5], ["F", "8n", 0, 0.2958, 0.2836]], "relaxed_in": "r²SCAN", "starting_structure": "a calculated one from the Alexandria database"}, "values": {"electron_mass_mₑ": 43, "electron_masses_by_direction_mₑ": {"along a": 20, "along c": "over 50", "along b": "over 50"}, "electron_density_of_states_mass_mₑ": 23, "effective_density_of_conduction_states_at_300_K_per_cm3": 2.7e+21, "distance_to_the_next_conduction_band_of_its_spin_eV": 2.89, "hole_mass_mₑ": 5.1, "hole_masses_by_direction_mₑ": {"along a": 1.8, "along c": "over 50", "along b": "over 50"}, "hole_density_of_states_mass_mₑ": 15, "effective_density_of_valence_states_at_300_K_per_cm3": 1.5e+21, "distance_to_the_next_valence_band_of_its_spin_eV": 0.26}, "ground_state": {"method": "r²SCAN", "program": "dft", "energy_above_hull_meV_per_atom": 53, "magnetic_order": "antiferromagnetic"}, "notes_on_the_results": {"notes": ["Electrons: 20.3 mₑ along a, 86 along c and 120 along b, with a harmonic mean of 43.5. Their density-of-states mass, with all bands and valleys, is 22.5 mₑ. At the edge's own wavevector, the next band of its spin lies 4.22 eV higher. Among the states within 0.1 eV of the edge, that vertical distance falls to about 2.89 eV.", "Holes: 1.76 mₑ along a, 120 along c and 200 along b, with a harmonic mean of 5.15. Their density-of-states mass, with all bands and valleys, is 15.0 mₑ. At the edge's own wavevector, the next band of its spin lies 0.37 eV lower. Among the states within 0.1 eV of the edge, that vertical distance falls to about 0.26 eV.", "The gap of these bands, 1.33 eV, is well under HSE06's, 3.06, so their edges may be other states than the real ones, or have other shapes.", "The magnetic cell is twice as large as the crystal's primitive cell. That folds the bands, so the next band can be the same one, brought from another wavevector.", "The remaining notes are on the crystal's structure and ground state.", "Without a U, the gap in r²SCAN of a compound with moments on an open d shell can be several times too narrow."], "on_the_method": {"known_error": "We have no test on magnets or on bands as narrow as its electrons' and holes', whose masses depend strongly on the functional, and whose real carriers often hop as small polarons."}}, "run_times": {"this_property": ["r²SCAN single point with band energies, 5 runs (24 atoms, 128 k-points, spin-polarised): from 14 s (bands at 63 k-points) to 69 s (bands at 320 k-points) on 16 vCPUs, summing to 2.9 min.", "BoltzTraP2, band interpolation and Boltzmann transport (24 atoms, 6 bands, 314 irreducible k-points): 4 s on 4 vCPUs (Intel Xeon).", "Together these used 47 vCPU-minutes."]}}